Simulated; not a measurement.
{"formula": "BaCu2O2", "space_group": "I4_1/amd", "property": "point defect", "of": {"defect": "Dy on Cu's site"}, "method": {"name": "HSE06 supercell at one k-point, with the atoms held where r²SCAN left them after a search in PBEsol, and corrected for its size, with the 4f electrons of Dy held in the core, as many as Dy³⁺ has", "program": "VASP 6.6.1, with our DFT code for the band gap and the permittivities, and pydefect 0.10.1 for the correction", "known_error": "This sort of defect wasn't checked systematically, but donors' levels deeper than 0.1 eV were 0.3 eV from measured ones on average, and anion vacancies' 0.5 eV; any level at which the 4f shell of Dy gains or loses an electron is missing, and so is any charge that needs one."}, "notes": ["Charges from +2 to 0 were calculated, in a supercell of 50 atoms whose images lie 10.0 Å apart. There, at one mean-value k-point, away from Γ, VASP relaxed nine defect structures with PBEsol, and then, with r²SCAN, the best at each charge that the defect held. A relaxation stops, often at its first step in the second functional, once it is predicted to gain under 4 meV more in the first or 8 meV in the second, and that gain is counted. One that runs out of steps may have up to 50 meV left. The size correction (after Kumagai and Oba) uses a static permittivity of 11.0 to 16.5 by axis.", "Only the nearest neighbours are listed, so longer bonds may be left out.", "The remaining notes are on the crystal's structure and ground state.", "r²SCAN puts Cu's and Ag's filled d levels too high, so such a compound's gap is typically 0.8 to 1.5 eV too narrow, and can close."], "caution": "Some of these results are doubtful; see the notes after them.", "values": {"host_band_gap_eV": 2.58, "stable_charges": [2, 1, 0], "further_charges_may_be_stable": true, "transition_levels": [{"charges": "+2/+1", "above_valence_band_eV": 1.61, "below_conduction_band_eV": 0.97}, {"charges": "+1/0", "above_valence_band_eV": 2.08, "below_conduction_band_eV": 0.51}]}, "structure": {"origin_choice": 2, "cell": {"a": 5.729, "c": 10.033}, "sites": [["Ba", "4a", 0, 0.75, 0.125], ["Cu", "8d", 0, 0, 0.5], ["O", "8e", 0, 0.25, 0.1372]], "relaxed_in": "r²SCAN", "starting_structure": "a measured one from the Crystallography Open Database"}, "ground_state": {"method": "r²SCAN", "program": "our DFT code", "energy_above_hull_meV_per_atom": 0, "magnetic_order": "none"}, "notes_on_the_results": {"notes": ["VASP then ran HSE06 on three of the defect's structures and on the perfect cell, with the atoms held. Those are the states that were stable in r²SCAN or might become so, and the hybrid hasn't tested any other charge. The valence-band top is the perfect cell's highest level, moved by r²SCAN's step from its k-point to the true top, and the gap of 2.6 eV is HSE06's by our DFT code.", "As the Fermi level rises through the gap, the defect's charge goes from +2 to +1, then 0. (+2/+1) lies 1.61 eV above the valence-band top and 0.97 eV below the conduction-band bottom. (+1/0) lies 2.08 eV above the valence-band top and 0.51 eV below the conduction-band bottom. No negative state was found to be stable in the gap.", "Counting from the valence-band top, the study from r²SCAN's energies, in the same gap, has (+2/+1) at 1.69 eV; (+1/0) at 2.07 eV.", "At a charge of +2, it has 5 O at 2.14 to 2.43 Å, where Cu had 2 O at 1.83 Å, and lies 1.5 Å off the site, and 4 Cu atoms have moved 0.8 to 1.0 Å off their sites. At a charge of +1, with one unpaired electron and 82% of the atoms' spin on four Cu and two O, it has 5 O at 2.15 to 2.46 Å, where Cu had 2 O at 1.83 Å, and lies 1.4 Å off the site, and 4 Cu atoms have moved 0.8 to 1.0 Å off their sites. At a charge of 0, it has 5 O at 2.10 to 2.49 Å, where Cu had 2 O at 1.83 Å, and lies 1.5 Å off the site, and one O atom has moved 1.0 Å towards the defect's site.", "The 4f electrons of Dy are held in the core, so any band edge, level or trapping that they would bring is left out. No run was made at a negative charge, since the search stops where PBEsol shows no level of the defect's own for more electrons, so such a state isn't ruled out.", "HSE06 often makes so wide a gap too narrow, by a few tenths of an eV or, in the widest, by over 2 eV, so levels may lie further from one edge or both than is given, and one just inside the true gap may be missed."]}, "run_times": {"this_property": ["Our DFT code, r²SCAN single point (10 atoms, 75 k-points): 9 s on 4 vCPUs (Intel Xeon Platinum 8259CL).", "Our DFT code, HSE06 single point (10 atoms, 75 k-points): 19 s on 16 vCPUs (AMD EPYC).", "Our DFT code, r²SCAN single point with band energies (10 atoms, 5×5×5 k-mesh, bands at 4 k-points): 8 s on 4 vCPUs (AMD EPYC).", "Our DFT code, r²SCAN DFPT Γ-point phonons, permittivity and Born charges with their ground state (10 atoms, 5×5×5 k-mesh, 5×5×5 k-mesh for the density and further k-points of its own for the field's response): 31 s on 16 vCPUs (AMD EPYC).", "pydefect, finite-size charge corrections, 9 runs: 2 to 3 s each on 4 vCPUs (AMD EPYC), summing to 22 s.", "Its runs, timed or not, include those on the perfect crystal, and the semilocal search for the defect's structures."]}}